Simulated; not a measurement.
{"title": "the dangling bond of (*Si)₃Si• taking Cl from HCl, on Si(111), with one H on each top Si atom", "sort": "a dangling bond's halogenation", "process": "chemical etching, by neutral molecules or atoms in a vacuum, with no ions, light or solvent", "equation": "(*Si)₃Si• + HCl(g) → (*Si)₃SiCl + H(g)", "notation": "A star marks an atom that is bound to the rest of the solid, a dot a dangling bond, and (g) one molecule or atom in the gas.", "surface": "Si(111), with one H on each top Si atom. On the reacting Si atom, H was taken off, which leaves a dangling bond.", "molecules": ["HCl, hydrogen chloride"], "series": [{"series": "A dangling bond takes a halogen from a molecule (the surface: Si(111), with one H on each top Si atom; the site: 1; the atom's end groups: none; the atom's bonds to the solid: 3)", "what_changes": "the etchant", "here": "HCl"}, {"series": "A dangling bond takes a halogen from a molecule (the etchant: HCl; the atom's end groups: none; the atom's bonds to the solid: 3)", "what_changes": "the surface and its site", "here": "Si(111), with one H on each top Si atom; site 1; (*Si)₃Si"}], "method": {"slab": "The slab was cut from the bulk crystal, with 3 bilayers and an H-capped back. The lowest bilayer and its H are held. For this record DFT relaxed all but the 27 held atoms of the slab's 71 (Si₅₄H₁₇), in a periodic cell of 11.53 by 11.53 Å at 120° (1.15 nm²) that is 30 Å high. The cell's sides and the held atoms' places were set beforehand, with our DFT code, another plane-wave PAW code.", "dft": "Plane-wave PAW DFT in VASP 6.6.1, with a cutoff of 500 eV, a 2×2 mesh of k-points shifted from Γ by 0.5 and 0.5 of a step, Gaussian smearing of 0.01 eV and a dipole correction. Each gas is one molecule in a box, at the same cutoff. The PAW datasets are VASP's Cl_h, H_GW and Si, whose projectors are applied in real space on slabs. Structures were converged on r²SCAN+rVV10's own forces, to 0.03 eV/Å unless a doubt says otherwise, by our optimiser, in which a learned potential only chooses the next point. Each energy is then a single point from a fresh start, with its total moment held at a whole number. Where a closed shell on a slab had orbitals that polarise easily, or a narrow gap, a start with opposed moments was tried too, and a triplet if that won, if the gap was narrow or, in r²SCAN+rVV10, if one atom had filled and empty levels close together. A molecule with a small gap was tried at other total moments. Other methods began from r²SCAN+rVV10's moments, and on a slab kept an open shell's total. The lowest state is given, and that search can miss a lower one. The values in HSE06-D3(BJ), rev-vdW-DF2 and RPBE are such single points on r²SCAN+rVV10's structures, and not those methods' own minima or saddles. RPBE has no dispersion term, so can put a state that dispersion binds, as it does a large adsorbed molecule, far too high. Short launches in RPBE start each run, seed its spins, and print the charges of r²SCAN+rVV10's orbitals, which they then hold still. Their energies and forces, of which VASP can warn, aren't used. HSE06's exact exchange is on VASP's coarser grid (PRECFOCK = Fast), which by an estimate puts about 1% of such cases off by 0.02 to 0.05 eV, or over 10% of a small value.", "search": "Paths were searched with the potential PET-MAD (PET-MAD-S 1.6, learned from r²SCAN without spin), with D3(BJ) added. From 1 choice of reacting atoms it relaxed 112 poses with the bonds half made, tried to climb from 16 of them to saddles, and drove the bonds from 10 other starts, and found 8 paths, repeats included. One of the lowest paths was then tried in DFT. Each saddle has a negative curvature in DFT, and was followed down on both sides. A lower path, or another reaction altogether, may exist. Any barrier between the gas and the path's start wasn't searched for in DFT. Beside those counts, a second search from 36 new starts, with another learned potential, offered DFT one further path. The path that is given came from it. The lowest product was also sought by a second search, from new starts.", "clusters": "A value “on a cluster” is the slab's in HSE06-D3(BJ), plus the named method's less HSE06-D3(BJ)'s on H10ClSi4, which is cut from each structure around the reacting atoms, with H on its 9 cut bonds. A gas is its own cluster. Those runs are PySCF's, all-electron and scalar-relativistic (X2C), with density fitting and no counterpoise correction. The functionals are in x2c-TZVPPall with added diffuse functions, and the VV10 and rVV10 terms are evaluated on densities that were converged without them. CCSD(T) is on restricted Hartree–Fock orbitals in x2c-TZVPPall, with a frozen core, and without the empty natural orbitals that MP2 and HSE06 hardly fill. MP2 adds those orbitals and the step to x2c-QZVPPall with diffuse functions, without extrapolating. Whatever the cluster leaves out, such as most of a molecule's binding by dispersion, stays the hybrid's. As a test of the cut, the change from r²SCAN+rVV10 to HSE06-D3(BJ) in the barrier differs by 0.07 eV between cluster and slab, or 10% of that value. In six steps of deposition, ωB97M-V's values on a cluster lay a mean 0.07 eV (6%) from its values on the whole slab in our DFT code, mostly binding more, and 0.19 eV (25%) for one adsorption.", "zero_point_terms": "They are harmonic, from the vibrations of 6 atoms at and around the reacting bonds, with all the others held. DFT's are from central differences of 0.03 Å, which soften the turning of an X–H, so that a free H₂'s or HF's reads up to about 200i cm⁻¹. "}, "known_errors": ["For five abstractions of H from silanes and germane by H or Br atoms in the gas, whose measured activation energies are 0.03 to 0.22 eV, r²SCAN+rVV10 and HSE06-D3(BJ) gave no barrier, and CCSD(T) on r²SCAN+rVV10's paths was 67% too low, so all missed our mark. These checks, and any counts of repeated searches, are from calculations in our DFT code, another code. The quickest 26 of 28 steps that were searched afresh in both codes had the same sort of outcome, though in one a search found only a part of the path. Their r²SCAN+rVV10 barriers and other energies differed by a mean 0.018 eV (under 2%), and by at most 0.05 eV but for two reaction energies (0.13 and 0.28 eV), whose searches probably found different products. The other 2 weren't compared.", "In a random 44 steps with a whole barrier, a harder search from another seed moved that by a mean 0.04 eV (3%), and lowered no highest saddle by over 0.05 eV, but in two it found only a barrier 0.3 or 0.5 eV (5 or 48%) higher. Of eight with a partial or stray path, it lowered one by 1.05 eV (75% of those barriers' mean). Of 11 with no barrier, it gave a saddle in one. ", "Energies are electronic ones, extrapolated to no smearing, with no zero-point, thermal or entropy terms and no spin–orbit coupling. They hold for this slab and coverage, and the slab's size wasn't varied for this case."], "doubts": ["Semilocal DFT spreads an unpaired electron too widely, which usually lowers a radical's barriers, and can remove them."], "reacting_bonds": {"mechanism_searched": "The reacting Si atom takes Cl from the molecule, whose rest leaves as a radical. Its taking H instead wasn't searched, and may be easier.", "site_and_mechanism": "directly", "bonds_to_form": ["Si46–Cl72"], "bonds_to_break": ["Cl72–H73"]}, "outcome": "One saddle was found on the path.", "values": [{"quantity": "barrier", "definition": "The energy of the saddle less that of the adsorbed complex. The path itself starts 0.08 eV above the latter, and no barrier between those two was calculated.", "eV": {"r²SCAN+rVV10": 0.69, "CCSD(T) on a cluster": 0.96, "HSE06-D3(BJ)": 0.85, "rev-vdW-DF2": 0.69, "RPBE": 0.86, "ωB97M-V on a cluster": 0.91}, "agreement": "The slab's 3 methods with dispersion span 0.16 eV, or 23% of r²SCAN+rVV10's value.", "zero_point_term_to_add_eV": {"r²SCAN+rVV10": -0.13}}, {"quantity": "saddle's energy from the gas", "definition": "The energy of the saddle less that of the reactants apart. It's negative where the saddle lies below the gas's level.", "eV": {"r²SCAN+rVV10": 0.49, "CCSD(T) on a cluster": 0.84, "HSE06-D3(BJ)": 0.61, "rev-vdW-DF2": 0.46, "RPBE": 0.83, "ωB97M-V on a cluster": 0.78}, "agreement": "The slab's 3 methods with dispersion agree on the sign, and span 0.15 eV, or 31% of r²SCAN+rVV10's value. RPBE, without dispersion, has the same sign as r²SCAN+rVV10.", "zero_point_term_to_add_eV": {"r²SCAN+rVV10": -0.12}}, {"quantity": "reverse barrier", "definition": "The energy of the saddle less that of the path's end.", "eV": {"r²SCAN+rVV10": 0.23, "CCSD(T) on a cluster": 0.54, "HSE06-D3(BJ)": 0.36, "rev-vdW-DF2": 0.12, "RPBE": 0.23, "ωB97M-V on a cluster": 0.53}, "agreement": "The slab's 3 methods with dispersion span 0.24 eV, or 104% of r²SCAN+rVV10's value.", "zero_point_term_to_add_eV": {"r²SCAN+rVV10": 0.01}}, {"quantity": "adsorption energy", "definition": "The energy of the adsorbed complex less that of the reactants apart. It's negative where the gas binds, before it reacts. Only places near the reacting sites were searched.", "eV": {"r²SCAN+rVV10": -0.2, "CCSD(T) on a cluster": -0.11, "HSE06-D3(BJ)": -0.24, "rev-vdW-DF2": -0.23, "RPBE": -0.03, "ωB97M-V on a cluster": -0.13}, "agreement": "The slab's 3 methods with dispersion agree on the sign, and span 0.04 eV, or 20% of r²SCAN+rVV10's value.", "zero_point_term_to_add_eV": {"r²SCAN+rVV10": 0.01}}, {"quantity": "reaction energy", "definition": "The energy of the products apart less that of the reactants apart. It's negative where the step releases energy. The surface after was relaxed from this path's end, and may not be in its lowest form.", "eV": {"r²SCAN+rVV10": 0.28, "CCSD(T) on a cluster": 0.29, "HSE06-D3(BJ)": 0.25, "rev-vdW-DF2": 0.37, "RPBE": 0.58, "ωB97M-V on a cluster": 0.21}, "agreement": "The slab's 3 methods with dispersion agree on the sign, and span 0.12 eV, or 43% of r²SCAN+rVV10's value. RPBE, without dispersion, has the same sign as r²SCAN+rVV10.", "zero_point_term_to_add_eV": {"r²SCAN+rVV10": -0.14}}, {"quantity": "reaction energy before anything leaves", "definition": "The energy of the path's end less that of the reactants apart.", "eV": {"r²SCAN+rVV10": 0.26, "CCSD(T) on a cluster": 0.3, "HSE06-D3(BJ)": 0.25, "rev-vdW-DF2": 0.34, "RPBE": 0.61, "ωB97M-V on a cluster": 0.25}, "agreement": "The slab's 3 methods with dispersion agree on the sign, and span 0.09 eV, or 35% of r²SCAN+rVV10's value. RPBE, without dispersion, has the same sign as r²SCAN+rVV10.", "zero_point_term_to_add_eV": {"r²SCAN+rVV10": -0.13}}, {"quantity": "desorption energy of what leaves", "definition": "The energy of the products apart less that of the path's end. It includes the surface's relaxation afterwards, and no barrier to it was searched for.", "eV": {"r²SCAN+rVV10": 0.02, "CCSD(T) on a cluster": -0.01, "HSE06-D3(BJ)": 0.0, "rev-vdW-DF2": 0.03, "RPBE": -0.03, "ωB97M-V on a cluster": -0.04}, "agreement": "The slab's 3 methods with dispersion span 0.03 eV.", "zero_point_term_to_add_eV": {"r²SCAN+rVV10": -0.01}}], "rate_constants": {"about": "log₁₀ of rates in s⁻¹ over one saddle at one site, by harmonic transition-state theory. Each takes its method's energies, and r²SCAN+rVV10's quantum vibrations of the atoms that the zero-point terms cover, with those under 50 cm⁻¹ raised to that. The spread is that of the methods with dispersion. It isn't the whole error, since tunnelling, other paths, anharmonic motion and the other atoms' entropy are left out. None is given where a barrier is too low for the theory, or from a molecule that the method binds by under 3kT. They haven't been checked against measurements, and aren't rates of growth or etching.", "tables": [{"of": "From the gas over the saddle. It's for a free site and an ideal gas at 1 Torr, and holds while adsorbed molecules mostly desorb again. None is given where they would mostly fill the site.", "rates": [{"celsius": 25, "log10_per_second": {"r²SCAN+rVV10": -3.0, "CCSD(T) on a cluster": -9.0, "HSE06-D3(BJ)": -5.1, "rev-vdW-DF2": -2.5, "RPBE": -8.8, "ωB97M-V on a cluster": -7.9}, "spread_in_decades": 6.5}, {"celsius": 250, "log10_per_second": {"r²SCAN+rVV10": -0.1, "CCSD(T) on a cluster": -3.5, "HSE06-D3(BJ)": -1.2, "rev-vdW-DF2": 0.2, "RPBE": -3.4, "ωB97M-V on a cluster": -2.8}, "spread_in_decades": 3.7}, {"celsius": 600, "log10_per_second": {"r²SCAN+rVV10": 1.7, "CCSD(T) on a cluster": -0.3, "HSE06-D3(BJ)": 1.0, "rev-vdW-DF2": 1.9, "RPBE": -0.3, "ωB97M-V on a cluster": 0.0}, "spread_in_decades": 2.2}]}, {"of": "From the adsorbed complex over the saddle. The molecule can desorb instead, so this doesn't rank gases by how readily they react.", "rates": [{"celsius": 25, "log10_per_second": {"r²SCAN+rVV10": 3.0, "CCSD(T) on a cluster": -1.5, "HSE06-D3(BJ)": 0.3, "rev-vdW-DF2": 3.1, "RPBE": null, "ωB97M-V on a cluster": -0.7}, "spread_in_decades": 4.6}, {"celsius": 250, "log10_per_second": {"r²SCAN+rVV10": 7.2, "CCSD(T) on a cluster": null, "HSE06-D3(BJ)": 5.7, "rev-vdW-DF2": 7.3, "RPBE": null, "ωB97M-V on a cluster": null}}]}]}, "notes": ["A separate search over sites and conformers found no product of this equation alone that lies more than 0.05 eV below this path's."], "states": {"about": "All of these are r²SCAN+rVV10's, unless a key names another method. An atom's number is its place in the cell, and a bonded neighbour is any atom within about 1.3 times the sum of the covalent radii, which at a saddle can be a mere contact. Energies count from the surface before the step, with any arriving gas far away. An imaginary wavenumber is from DFT's curvature along a direction that the optimiser's model gave, so its size is roughly a lower limit. Stiff vibrations are the harmonic ones above 1300 cm⁻¹, of the atoms around the reacting bonds alone. An atom's moment is that within its Voronoi cell. A slab's gap and edges are those of the whole thin slab at its k-points, surface states and underside included, so they aren't the material's own. Those points omit Γ, so they can overstate even the slab's gap, and serve only to compare states. Where a molecule has no bound empty level, its LUMO is a state of its box. The dipole is the whole cell's, and is positive where its positive end is on top. Bader's charges are left out where their basins were doubtful, and on a slab with covalent bonds between like atoms, where their signs can mislead. Hirshfeld's are on another scale, and are usually several times smaller. ", "in_order": [{"state": "the surface before the step", "is": "a minimum", "bonded_neighbours_Å": {"Si46": "Si37 2.33, Si45 2.33, Si43 2.33"}, "hirshfeld_charges_e": {"Si46": 0.02}, "moments_muB": {"cell": 1.0, "Si46": 0.67}, "gap_eV": {"r²SCAN+rVV10": 1.11, "HSE06-D3(BJ)": 1.5}, "band_edges_from_the_vacuum_eV": {"r²SCAN+rVV10": {"highest_filled": -5.06, "lowest_empty": -3.95}, "HSE06-D3(BJ)": {"highest_filled": -5.3, "lowest_empty": -3.8}}, "dipole_e_Å": 0.0}, {"state": "the arriving gas", "is": "a molecule of HCl", "lengths_Å": {"Cl72–H73": 1.28}, "stiff_vibrations_per_cm": [2979], "bonded_neighbours_Å": {"Cl72": "H73 1.28", "H73": "Cl72 1.28"}, "hirshfeld_charges_e": {"Cl72": -0.11, "H73": 0.11}, "homo_lumo_gap_eV": {"r²SCAN+rVV10": 7.79, "HSE06-D3(BJ)": 8.3}}, {"state": "the adsorbed complex", "is": "a minimum off the path, the lowest that was found with the gas whole, which may lie at another site", "energy_eV": -0.2, "lengths_Å": {"Cl72–H73": 1.32, "H73–Si46": 2.26, "Cl72–Si46": 3.58}, "stiff_vibrations_per_cm": [2334], "bonded_neighbours_Å": {"Si46": "Si37 2.32, Si45 2.32, Si43 2.32", "Cl72": "H73 1.32", "H73": "Cl72 1.32"}, "hirshfeld_charges_e": {"Si46": 0.04, "Cl72": -0.14, "H73": 0.03}, "moments_muB": {"cell": 1.0, "Si46": 0.45, "H73": 0.17}, "gap_eV": {"r²SCAN+rVV10": 0.91, "HSE06-D3(BJ)": 1.29}, "dipole_e_Å": -0.3}, {"state": "the path's start", "is": "a minimum", "energy_eV": -0.12, "lengths_Å": {"Si46–Cl72": 3.54, "Cl72–H73": 1.28}}, {"state": "the saddle", "is": "a saddle", "energy_eV": 0.49, "lengths_Å": {"Si46–Cl72": 2.26, "Cl72–H73": 1.66}, "angles_deg": {"H73–Cl72–Si46": 178}, "imaginary_wavenumber_per_cm": 589, "bonded_neighbours_Å": {"Si46": "Cl72 2.26, Si37 2.34, Si45 2.34, Si43 2.34", "Cl72": "H73 1.66, Si46 2.26", "H73": "Cl72 1.66"}, "hirshfeld_charges_e": {"Si46": 0.07, "Cl72": -0.08, "H73": -0.01}, "moments_muB": {"cell": 1.0, "H73": 0.6, "Si46": 0.24}, "gap_eV": {"r²SCAN+rVV10": 1.41, "HSE06-D3(BJ)": 1.83}, "dipole_e_Å": -0.15}, {"state": "the path's end", "is": "a minimum", "energy_eV": 0.26, "lengths_Å": {"Si46–Cl72": 2.09, "Cl72–H73": 2.85}, "bonded_neighbours_Å": {"Si46": "Cl72 2.09, Si45 2.34, Si37 2.34, Si43 2.35", "Cl72": "Si46 2.09", "H73": "none"}, "hirshfeld_charges_e": {"Si46": 0.09, "Cl72": -0.1, "H73": -0.01}, "moments_muB": {"cell": 1.0, "H73": 0.98}, "gap_eV": {"r²SCAN+rVV10": 1.43, "HSE06-D3(BJ)": 1.85}, "dipole_e_Å": -0.14}, {"state": "the surface after the step", "is": "a minimum", "lengths_Å": {"Si46–Cl72": 2.09}, "bonded_neighbours_Å": {"Si46": "Cl72 2.09, Si37 2.34, Si45 2.34, Si43 2.35", "Cl72": "Si46 2.09"}, "hirshfeld_charges_e": {"Si46": 0.09, "Cl72": -0.1}, "gap_eV": {"r²SCAN+rVV10": 1.42, "HSE06-D3(BJ)": 1.85}, "band_edges_from_the_vacuum_eV": {"r²SCAN+rVV10": {"highest_filled": -5.26, "lowest_empty": -3.83}, "HSE06-D3(BJ)": {"highest_filled": -5.5, "lowest_empty": -3.65}}, "dipole_e_Å": -0.13}, {"state": "the leaving gas", "is": "an atom of H", "bonded_neighbours_Å": {"H73": "none"}, "hirshfeld_charges_e": {"H73": 0.0}, "moments_muB": {"molecule": 1.0, "H73": 1.0}}]}, "structures": {"about": "Positions in Å of the reacting groups and the atoms that hold them, with the vacuum along +z. The minima and saddles are r²SCAN+rVV10's. The slab is periodic in its plane, so two bonded atoms may be printed a cell apart.", "the path's start": "Si37 5.77 5.55 13.77; Si43 1.92 5.55 13.77; Si45 3.84 2.21 13.77; Si46 3.84 4.44 14.44; Cl72 3.85 5.53 17.81; H73 3.88 6.09 18.96", "the saddle": "Si37 5.78 5.56 13.75; Si43 1.91 5.55 13.75; Si45 3.84 2.21 13.75; Si46 3.84 4.44 14.44; Cl72 3.85 4.43 16.71; H73 3.83 4.38 18.37", "the path's end": "Si37 5.78 5.55 13.76; Si43 1.91 5.55 13.76; Si45 3.84 2.20 13.75; Si46 3.84 4.43 14.48; Cl72 3.85 4.43 16.56; H73 4.20 5.09 19.31"}, "run_times": ["search for the step's paths with the learned potential PET-MAD and D3(BJ) (73 atoms): 876 s on 16 vCPUs (AMD EPYC).", "starts for a second search with the learned potential PET-MAD and D3(BJ) (73 atoms): 328 s on 8 vCPUs (Intel Xeon).", "searches for saddles and their ends with a learned potential, and not DFT (73 atoms): 20 s on one shared H100.", "single points on a second search's paths with the learned potential PET-MAD and D3(BJ) (73 atoms): 25 s on 4 vCPUs (Intel Xeon).", "search for the lowest product with the learned potential PET-MAD and D3(BJ) (73 atoms): 84 s on 16 vCPUs (AMD EPYC).", "first guesses at the step's saddles with the learned potential PET-MAD and D3(BJ) (73 atoms): 235 s on 16 vCPUs (AMD EPYC).", "relaxations with a learned potential, and not DFT (72 atoms): 13 s on one shared H100.", "checks of the proposed structures with the learned potential PET-MAD and D3(BJ) (73 atoms): 25 s on 8 vCPUs (AMD EPYC).", "single points of a molecule or a capped cluster in HSE06-D3(BJ), ωB97M-V, r²SCAN+rVV10, in a triple-zeta basis, in PySCF, 7 runs (1 to 15 atoms): 6 to 249 s each on 8 vCPUs (AMD EPYC, Intel Xeon).", "CCSD(T) of a molecule or a capped cluster in a triple-zeta basis, with MP2 in a quadruple-zeta one, in PySCF, 4 runs (13 to 15 atoms): 218 to 776 s each on 16 vCPUs (AMD EPYC, Intel Xeon).", "CCSD(T) of a molecule or a capped cluster in a triple-zeta basis, with MP2 in a quadruple-zeta one, in PySCF, 3 runs (1 to 14 atoms): 4 to 92 s each on 8 vCPUs (AMD EPYC, Intel Xeon)."]}